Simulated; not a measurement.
{"formula": "YAu2Ge", "space_group": "Cmcm", "property": "relaxed structure and formation energy", "method": {"name": "r²SCAN", "program": "our DFT code", "known_error": "On alloys and other crystals with few anions or none in our tests, it missed measured formation enthalpies by 0.05 eV per atom and volumes by 1.5% on average. Its competing phases and elements may have used any of our builds. Put on one zero, their energies agreed within 0.13 meV per atom in nine of ten, but about one magnetic run in fifty ended in another state."}, "notes": ["A learned potential took the relaxation's first steps, and DFT finished it. No distortion of lower symmetry was looked for, except any that an order of spins or orbitals brings, so the crystal may be unstable against one.", "The values with spin–orbit coupling rest on a further run, with no atom moved. All the others leave it out. In our tests on six compounds, our DFT code and VASP differed by 0.01 eV per atom on average in the coupling's effect on the formation energy.", "The hull is built from a list of measured and predicted phases of these elements, in the same method. Most of those were relaxed by a learned potential and then loosely by DFT, which in a few left the potential's cell as it was.", "In our tests the cohesive energies of 22 transition metals missed by 0.4 eV per atom on average, and a compound carries its elements' errors in proportion.", "The states at the Fermi level are averaged over about 0.1 eV.", "The formation energy is relative to hcp Y (ferromagnetic in r²SCAN, unlike the real metal; the moments lower that metal by about 40 meV per Y atom), fcc Au and diamond Ge."], "values": {"formation_energy_eV_per_atom": -0.694, "energy_above_hull_meV_per_atom": 31, "cohesive_energy_eV_per_atom": 4.41, "band_gap_eV": 0.0, "states_at_fermi_level_per_eV_per_atom": 0.38, "unenhanced_sommerfeld_coefficient_mJ_per_K2_per_mol_of_atoms": 0.89, "density_g_per_cm3": 11.62, "volume_Å3_per_atom": 19.84, "magnetic_order": "none", "formation_energy_with_spin_orbit_eV_per_atom": -0.713, "band_gap_with_spin_orbit_eV": 0.0, "states_at_fermi_level_with_spin_orbit_per_eV_per_atom": 0.37, "dimensions_of_bonding": 3, "is_polar": false, "nearest_neighbours_Å": {"Au–Ge": 2.69, "Y–Ge": 3.04}, "neighbours": {"Y": "3 Ge (1 at 3.04 and 2 at 3.07 Å) and 10 Au (4 at 3.08, 4 at 3.27 and 2 at 3.52 Å)", "Au": "3 Ge (1 at 2.69 and 2 at 2.71 Å), 2 Au at 2.81 and 2.86 Å and 5 Y (2 at 3.08, 2 at 3.27 and 1 at 3.52 Å) [2 more Au at 3.39 Å]", "Ge": "6 Au (2 at 2.69 and 4 at 2.71 Å) and 3 Y (1 at 3.04 and 2 at 3.07 Å)"}, "shortest_distances_of_other_pairs_Å": {"Y–Y": 3.86}, "lowest_mixture_of_other_formulas": [{"formula": "YAu3", "space_group": "Pmmn", "share_of_atoms": 0.5, "formation_energy_eV_per_atom": -0.759, "structure_is_from": "the Materials Project"}, {"formula": "YAuGe", "space_group": "P6_3mc", "share_of_atoms": 0.375, "formation_energy_eV_per_atom": -0.919, "structure_is_from": "the Materials Project"}, {"formula": "Ge", "share_of_atoms": 0.125}], "energy_above_that_mixture_meV_per_atom": 30}, "structure": {"cell": {"a": 4.183, "b": 10.563, "c": 7.184}, "sites": [["Y", "4c", 0, 0.0672, 0.25], ["Au", "8f", 0, 0.3715, 0.051], ["Ge", "4c", 0, 0.7795, 0.25]], "relaxed_in": "r²SCAN", "before_relaxation": {"source": "a calculated one from the Alexandria database", "space_group": "Cmcm", "cell": {"a": 4.244, "b": 10.564, "c": 7.257}, "sites": [["Y", "4c", 0, 0.068, 0.25], ["Au", "8f", 0, 0.3705, 0.0497], ["Ge", "4c", 0, 0.7812, 0.25]]}}, "notes_on_the_results": {"notes": ["The crystal lies 31 meV per atom above another structure of this formula, one built by analogy with a form of CaAu₂Ge, in space group Pnma. That structure has a formation energy of −0.725 eV per atom and 19.7 Å³ per atom, and is listed with 16 atoms in its primitive cell. On its own mesh of k-points, that structure's gap is zero in r²SCAN.", "The relaxed crystal is itself among the listed phases, one from Alexandria.", "No lower state came from starting with parallel spins."]}, "run_times": {"relaxation_and_ground_state": ["The learned potential PET-MAD, first guess at the structure, which DFT may not use (8 atoms): 20 s on 4 vCPUs (AMD EPYC).", "Our DFT code, r²SCAN single point, 4 runs (8 atoms): from 7 s (72 k-points, spin-polarised) to 11 s (240 k-points, spin-polarised, light settings) on 4 vCPUs, summing to 37 s.", "Our DFT code, r²SCAN single point (8 atoms, 240 k-points, spin-polarised, light settings): 3 s on one H100 GPU.", "Our DFT code, r²SCAN relaxation (8 atoms, 240 k-points, 5 steps): 10 s on 4 vCPUs (AMD EPYC 9R45).", "Our DFT code, r²SCAN relaxation (8 atoms, 576 k-points, 3 steps): 18 s on 16 vCPUs (Intel Xeon).", "Our DFT code, r²SCAN single point with band energies (8 atoms, 288 k-points, bands at 244 k-points): 23 s on 4 vCPUs (AMD EPYC 9R14).", "Our DFT code, r²SCAN single point with density of states (8 atoms, 108 k-points, 864-point k-mesh for the density of states): 22 s on 4 vCPUs (AMD EPYC).", "Our DFT code, r²SCAN+SOC single point with density of states (8 atoms, 108 k-points, 864-point k-mesh for the density of states): 44 s on 16 vCPUs (Intel Xeon).", "Together these used 24 vCPU-minutes and 3 s of an H100."]}}